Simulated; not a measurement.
{"material": "C2/m TaTe₂(20-1) on Fm-3m Al(111)", "family": "joints between two conductors", "design": {"substrate": "Al", "film": "TaTe2", "fit": 1}, "method": "One abrupt interface between two stoichiometric slabs in vacuum, at 0 K, with the film strained to the substrate. Indices are on the axes of each space group's standard setting. Each crystal was relaxed beforehand in r²SCAN+rVV10 in VASP. The learned potential PET-MAD ranked its faces and endings, and with D3 chose the arrangement, and but for magnetic metals and some other magnets set the film's thinning and inner displacements and each slab's far face, which DFT holds as they are. r²SCAN+rVV10 in our DFT code (PAW, 480 eV, dipole correction) relaxed up to 6 Å on each side of the interface, and the same atoms of each slab alone, for up to three pairs of endings. The values are those of the pair with the highest work of separation less the cost of its two cuts, which is the potential's less what the bare slabs gain in DFT.", "check_against_measurements": {"summary": "The works were compared with published values for 30 pairs. The 6 pairs of solid elements, whose values rest on estimated surface energies, were 0.27 J/m² off (root mean square), but the 24 of a metal on a carbide, nitride or boride, mostly measured as liquid drops and then raised by 28% (the median by which the solid metals' calculated surface energies exceed their liquids' measured surface tensions), were 1.3 J/m² too high on average, and their differences hardly beat predicting none (1.15 against 1.26 J/m²). The work functions of 41 faces, nearly all of elements, were 0.31 eV off, and 0.11 eV too low on average. Works between other compounds, and the distance, are unchecked. About a fifth of the library was added after this comparison: most of its magnets, ordered alloys and semimetals, every crystal of over 24 atoms, and those with Pr, Nd or a noble gas.", "properties": {"work of separation": {"bar": "missed, with an error in a change of 1.18 J/m², against a bar of 0.45 and 1.44 for predicting no change", "least_change_taken_as_resolved": "1.45 J/m²"}, "contact potential": {"bar": "missed, with an error in a change of 0.41 eV, against a bar of 0.30 and 0.82 for predicting no change", "least_change_taken_as_resolved": "0.45 eV"}}}, "warnings": ["Nothing tests how far the two crystals would react in time, or whether this interface could be grown. Other faces, endings or oxygen contents can give very different values."], "substrate": {"formula": "Al", "space_group": "Fm-3m", "lattice_lengths_A": [3.978, 3.978, 3.978], "face": "(111)", "cells_in_the_ending": 1, "outer_planes_before_relaxing": "Al, Al at 2.3 Å", "bare_work_function_eV": 4.11}, "film": {"formula": "TaTe2", "space_group": "C2/m", "lattice_lengths_A": [14.91, 3.671, 9.456], "face": "(20-1)", "cells_in_the_ending": 1, "outer_planes_before_relaxing": "Te₂, Te at 0.6 Å, Ta₃ at 2.0 Å", "on_the_relaxed_bare_face": "each element's outermost atom lies at a depth of 0.0 Å for Te and 1.9 Å for Ta", "note": "The lattice lengths are the unstrained crystal's, and the bare levels the strained film's.", "bare_work_function_eV": 4.94}, "fit": "3 cells of TaTe₂(20-1) on 16 of Al(111), with [010] along [10-1], in 109.6 Å² and 150 atoms; the film is strained by +2.2% and +0.7% in the plane and −1.2% along its normal", "values": {"work_of_separation_J_per_m2": 0.59, "shortest_distance_across_A": 2.93, "contact_potential_eV": 0.82}, "standard_errors": {}, "definitions": {"work_of_separation_J_per_m2": "The energy to part the interface into two relaxed slabs, with the film still strained.", "shortest_distance_across_A": "The shortest distance between an atom of the substrate and one of the film.", "contact_potential_eV": "The film's work function less the substrate's, on the bare faces that join."}, "search": ["the learned potential PET-MAD, with D3's dispersion, relaxed 32 placings, and has a work of separation of 0.86 J/m² for this one", "TaTe₂ ends, before relaxing and in one cell of its face, in Te₂, Te at 0.6 Å, Ta₃ at 2.0 Å"], "other_endings": [], "bonding": "shortest distance across 2.93 Å (Te–Al, the film's atom first); contacts within 1.17 times their covalent radii and 0.7 Å of both atoms' shortest: Te–Al 4.6 per nm² at 2.93–3.02 Å", "structure": {"cell_A": [[11.251, 0.0, 0.0], [-5.625, 9.743, 0.0], [0.0, 0.0, 38.4]], "symbols": "Al Al Al Al Al Al Al Al Al Al Al Al Al Al Al Al Al Al Al Al Al Al Al Al Al Al Al Al Al Al Al Al Al Al Al Al Al Al Al Al Al Al Al Al Al Al Al Al Al Al Al Al Al Al Al Al Al Al Al Al Al Al Al Al Al Al Al Al Al Al Al Al Al Al Al Al Al Al Al Al Al Al Al Al Al Al Al Al Al Al Al Al Al Al Al Al Te Te Te Ta Ta Ta Te Te Te Te Te Te Ta Ta Ta Te Te Te Te Te Te Ta Ta Ta Te Te Te Te Te Te Ta Ta Ta Te Te Te Te Te Te Ta Ta Ta Te Te Te Te Te Te Ta Ta Ta Te Te Te", "substrate_atoms": 96, "positions_from_the_learned_potential_A": [[1.4, 0.8, 6.79], [0.0, 1.62, 9.11], [0.0, 0.0, 11.4], [1.41, 0.81, 13.7], [-0.01, 1.67, 15.98], [-0.02, 0.05, 18.19], [-0.0, 3.24, 6.79], [-1.4, 4.06, 9.11], [-1.41, 2.44, 11.4], [-0.0, 3.25, 13.7], [-1.4, 4.08, 16.08], [9.82, 2.46, 18.41], [-1.41, 5.67, 6.79], [-2.81, 6.49, 9.11], [8.44, 4.87, 11.4], [-1.41, 5.68, 13.7], [-2.79, 6.48, 15.99], [8.4, 4.86, 18.51], [-2.81, 8.11, 6.79], [-4.22, 8.93, 9.11], [7.03, 7.31, 11.4], [-2.81, 8.12, 13.7], [-4.22, 8.94, 15.95], [-4.2, 7.3, 18.22], [4.22, 0.8, 6.79], [2.81, 1.62, 9.11], [2.81, 0.0, 11.4], [4.22, 0.81, 13.7], [2.79, 1.65, 15.97], [2.8, 0.02, 18.2], [2.81, 3.24, 6.79], [1.41, 4.06, 9.11], [1.41, 2.44, 11.4], [2.81, 3.25, 13.7], [1.4, 4.09, 16.06], [1.39, 2.51, 18.33], [1.4, 5.67, 6.79], [0.0, 6.49, 9.11], [-0.0, 4.87, 11.4], [1.41, 5.68, 13.7], [0.01, 6.48, 16.03], [-0.01, 4.88, 18.68], [-0.0, 8.11, 6.79], [-1.4, 8.93, 9.11], [-1.41, 7.31, 11.4], [-0.0, 8.12, 13.7], [-1.41, 8.92, 15.97], [-1.39, 7.27, 18.32], [7.03, 0.8, 6.79], [5.63, 1.62, 9.11], [5.63, 0.0, 11.4], [7.03, 0.81, 13.7], [5.62, 1.63, 15.97], [-0.01, 9.72, 18.23], [5.62, 3.24, 6.79], [4.22, 4.06, 9.11], [4.22, 2.44, 11.4], [5.63, 3.25, 13.7], [4.2, 4.08, 15.99], [4.2, 2.47, 18.23], [4.22, 5.67, 6.79], [2.81, 6.49, 9.11], [2.81, 4.87, 11.4], [4.22, 5.68, 13.7], [2.79, 6.48, 16.02], [2.85, 4.88, 18.63], [2.81, 8.11, 6.79], [1.41, 8.93, 9.11], [1.41, 7.31, 11.4], [2.81, 8.12, 13.7], [1.4, 8.91, 15.98], [1.4, 7.29, 18.41], [9.84, 0.8, 6.79], [8.44, 1.62, 9.11], [8.44, 0.0, 11.4], [9.84, 0.81, 13.7], [8.45, 1.64, 15.97], [8.41, 0.02, 18.22], [8.44, 3.24, 6.79], [7.03, 4.06, 9.11], [7.03, 2.44, 11.4], [8.44, 3.25, 13.7], [7.05, 4.08, 15.99], [7.02, 2.45, 18.19], [7.03, 5.67, 6.79], [5.63, 6.49, 9.11], [5.63, 4.87, 11.4], [7.03, 5.68, 13.7], [5.62, 6.5, 15.98], [5.62, 4.86, 18.26], [5.62, 8.11, 6.79], [4.22, 8.93, 9.11], [4.22, 7.31, 11.4], [5.63, 8.12, 13.7], [4.21, 8.93, 15.96], [4.17, 7.3, 18.26], [7.37, 0.42, 31.61], [-2.0, 3.52, 31.55], [-3.88, 6.88, 31.11], [3.62, 9.49, 29.72], [7.38, 2.51, 29.66], [-2.0, 5.35, 29.6], [-2.0, 7.94, 28.24], [9.25, 1.57, 27.77], [7.37, 4.64, 27.72], [-3.9, 6.98, 24.9], [7.42, 0.26, 24.58], [-2.06, 3.61, 24.27], [-2.17, 6.24, 22.98], [-0.36, 9.18, 22.9], [7.06, 2.24, 22.84], [7.38, 4.73, 21.31], [-2.0, 8.02, 20.99], [9.26, 1.5, 21.17], [3.62, 0.42, 31.61], [5.5, 3.52, 31.55], [3.62, 6.88, 31.11], [-0.13, 9.49, 29.72], [3.63, 2.51, 29.66], [5.5, 5.35, 29.6], [5.5, 7.94, 28.24], [5.5, 1.57, 27.77], [3.62, 4.64, 27.72], [3.75, 7.0, 24.88], [3.55, 0.32, 24.83], [5.44, 3.76, 24.39], [5.59, 6.32, 22.89], [-3.94, 8.98, 22.87], [3.71, 2.13, 22.85], [3.64, 4.73, 21.45], [5.57, 8.03, 20.77], [5.44, 1.38, 20.85], [-0.13, 0.42, 31.61], [1.75, 3.52, 31.55], [-0.13, 6.88, 31.11], [-3.88, 9.49, 29.72], [-0.12, 2.51, 29.66], [1.75, 5.35, 29.6], [1.75, 7.94, 28.24], [1.75, 1.57, 27.77], [-0.13, 4.64, 27.72], [-0.17, 6.97, 24.76], [-0.06, 0.32, 24.86], [1.82, 3.68, 24.42], [1.89, 6.26, 23.05], [4.01, 8.95, 22.85], [0.05, 2.14, 22.92], [-0.09, 4.76, 21.56], [1.79, 8.14, 21.18], [1.8, 1.42, 20.99]], "relaxed_positions_A": [[1.4, 0.8, 6.79], [0.0, 1.62, 9.11], [0.0, 0.0, 11.4], [1.41, 0.81, 13.7], [-0.02, 1.67, 15.98], [-0.03, 0.04, 18.21], [-0.0, 3.24, 6.79], [-1.4, 4.06, 9.11], [-1.41, 2.44, 11.4], [0.0, 3.25, 13.7], [-1.42, 4.1, 16.09], [9.82, 2.49, 18.38], [-1.41, 5.67, 6.79], [-2.81, 6.49, 9.11], [8.44, 4.87, 11.4], [-1.41, 5.68, 13.7], [-2.83, 6.5, 16.02], [8.35, 4.89, 18.63], [-2.81, 8.11, 6.79], [-4.22, 8.93, 9.11], [7.03, 7.31, 11.4], [-2.81, 8.12, 13.7], [-4.24, 8.95, 15.95], [-4.24, 7.32, 18.28], [4.22, 0.8, 6.79], [2.81, 1.62, 9.11], [2.81, 0.0, 11.4], [4.22, 0.81, 13.7], [2.78, 1.66, 15.99], [2.78, 0.02, 18.26], [2.81, 3.24, 6.79], [1.41, 4.06, 9.11], [1.41, 2.44, 11.4], [2.81, 3.25, 13.7], [1.38, 4.11, 16.08], [1.37, 2.5, 18.38], [1.4, 5.67, 6.79], [0.0, 6.49, 9.11], [0.0, 4.87, 11.4], [1.41, 5.68, 13.7], [-0.02, 6.5, 16.08], [-0.04, 4.9, 18.76], [-0.0, 8.11, 6.79], [-1.4, 8.93, 9.11], [-1.41, 7.31, 11.4], [0.0, 8.12, 13.7], [-1.42, 8.93, 15.99], [-1.44, 7.31, 18.39], [7.03, 0.8, 6.79], [5.63, 1.62, 9.11], [5.63, 0.0, 11.4], [7.03, 0.81, 13.7], [5.6, 1.64, 16.0], [-0.04, 9.76, 18.33], [5.62, 3.24, 6.79], [4.22, 4.06, 9.11], [4.22, 2.44, 11.4], [5.63, 3.25, 13.7], [4.18, 4.09, 16.01], [4.17, 2.48, 18.31], [4.22, 5.67, 6.79], [2.81, 6.49, 9.11], [2.81, 4.87, 11.4], [4.22, 5.68, 13.7], [2.77, 6.49, 16.04], [2.83, 4.9, 18.76], [2.81, 8.11, 6.79], [1.41, 8.93, 9.11], [1.41, 7.31, 11.4], [2.81, 8.12, 13.7], [1.38, 8.93, 16.0], [1.37, 7.31, 18.46], [9.84, 0.8, 6.79], [8.44, 1.62, 9.11], [8.44, 0.0, 11.4], [9.84, 0.81, 13.7], [8.43, 1.65, 16.0], [8.41, 0.02, 18.28], [8.44, 3.24, 6.79], [7.03, 4.06, 9.11], [7.03, 2.44, 11.4], [8.44, 3.25, 13.7], [7.03, 4.09, 16.02], [7.0, 2.47, 18.29], [7.03, 5.67, 6.79], [5.63, 6.49, 9.11], [5.63, 4.87, 11.4], [7.03, 5.68, 13.7], [5.6, 6.51, 15.98], [5.58, 4.91, 18.32], [5.62, 8.11, 6.79], [4.22, 8.93, 9.11], [4.22, 7.31, 11.4], [5.63, 8.12, 13.7], [4.19, 8.94, 15.96], [4.16, 7.32, 18.3], [7.38, 0.26, 31.77], [-1.99, 3.36, 31.71], [-3.87, 6.72, 31.27], [3.63, 9.33, 29.88], [7.39, 2.35, 29.82], [-1.99, 5.19, 29.77], [-1.99, 7.78, 28.41], [9.26, 1.42, 27.93], [7.38, 4.48, 27.89], [-3.89, 6.95, 25.08], [7.44, 0.21, 24.85], [-2.0, 3.6, 24.53], [-2.06, 6.19, 23.19], [-0.3, 9.1, 23.12], [7.36, 2.1, 23.0], [7.44, 4.68, 21.54], [-2.01, 7.99, 21.23], [9.3, 1.38, 21.17], [3.63, 0.26, 31.77], [5.51, 3.36, 31.71], [3.63, 6.72, 31.27], [-0.12, 9.33, 29.88], [3.64, 2.35, 29.82], [5.51, 5.19, 29.77], [5.51, 7.78, 28.41], [5.51, 1.42, 27.93], [3.63, 4.48, 27.89], [3.71, 6.93, 25.0], [3.57, 0.29, 25.01], [5.53, 3.67, 24.45], [5.6, 6.25, 23.07], [-4.04, 8.98, 23.07], [3.65, 2.09, 23.04], [3.59, 4.7, 21.62], [5.56, 7.96, 20.99], [5.49, 1.38, 21.11], [-0.12, 0.26, 31.77], [1.76, 3.36, 31.71], [-0.12, 6.72, 31.27], [-3.87, 9.33, 29.88], [-0.11, 2.35, 29.82], [1.76, 5.19, 29.77], [1.76, 7.78, 28.41], [1.76, 1.42, 27.93], [-0.12, 4.48, 27.89], [-0.17, 6.95, 25.05], [-0.08, 0.31, 25.09], [1.77, 3.61, 24.57], [1.74, 6.19, 23.23], [4.02, 9.0, 23.05], [-0.07, 2.07, 23.07], [-0.12, 4.68, 21.68], [1.78, 8.05, 21.35], [1.77, 1.4, 21.16]], "largest_force_eV_per_A": 0.066}, "run_times": ["structure search with the learned potential PET-MAD and D3 (150 atoms): 247 s on 16 vCPUs (AMD EPYC).", "r²SCAN+rVV10 relaxation of a slab in our DFT code, 3 runs (54 to 150 atoms): 15 to 572 s each on 16 vCPUs (AMD EPYC, Intel Xeon).", "r²SCAN+rVV10 single point of a slab in our DFT code, 3 runs (54 to 150 atoms): 24 to 305 s each on 16 vCPUs (AMD EPYC, Intel Xeon)."]}